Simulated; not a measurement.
{"formula": "CsPbCl3", "space_group": "Pm-3m", "property": "the gap and the moments in a hybrid functional", "method": {"name": "a hybrid functional, starting from the crystal as relaxed in r²SCAN+rVV10", "program": "dft", "settings": {"hybrid": "B3LYP"}, "run_in": "B3LYP", "as_run": ["The DFT code calculated the crystal as relaxed in r²SCAN+rVV10, with no atom moved, in B3LYP, which has 20% exact exchange at every range, with parameters fitted to molecules."], "in_general": "Bands and any moments are made self-consistent in the hybrid from the ground state's magnetic order, with atoms held and without spin–orbit coupling. The less a crystal screens, the more exact exchange it needs. In our tests against 125 nonmagnetic solids' measured gaps, HSE06 was mostly nearer where PBE0 gave under 5 eV, which averaged 0.5 too wide. PBE0 was nearer above. Beyond 6.5 eV both fell short. The DFT code gives the levels and the moments, and our own scripts find the band edges among them.", "caveats": ["Spin–orbit coupling, which is left out, may narrow this gap. In our tests on 186 insulators with lead, pooled over methods from PBE and r²SCAN to hybrids and G₀W₀, it took 0.3 eV off the gap in the median, and up to 1.4."]}, "notes": ["The DFT code calculated the crystal as relaxed in r²SCAN+rVV10, with no atom moved, in B3LYP, which has 20% exact exchange at every range, with parameters fitted to molecules."], "values": {"band_gap_by_B3LYP_in_eV": 3.12}, "structure": {"cell": {"a": 5.627}, "sites": [["Cs", "1a", 0, 0, 0], ["Pb", "1b", 0.5, 0.5, 0.5], ["Cl", "3c", 0, 0.5, 0.5]], "relaxed_in": "r²SCAN+rVV10", "starting_structure": "a calculated one from the Materials Project"}, "notes_on_the_results": {"notes": ["Band gap (B3LYP): 3.12 eV, direct, at R. Spin–orbit coupling, which is left out, may narrow this gap. In our tests on 186 insulators with lead, pooled over methods from PBE and r²SCAN to hybrids and G₀W₀, it took 0.3 eV off the gap in the median, and up to 1.4. r²SCAN+rVV10's own gap is 2.31 eV, and direct."]}, "run_times": {"this_calculation": ["B3LYP single point (5 atoms, 54 k-points): 9 s on 16 vCPUs (AMD EPYC)."]}}